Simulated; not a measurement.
{"formula": "Sr4BiSbN", "space_group": "Cmcm", "property": "magnetic ground state among collinear orders", "method": {"name": "r²SCAN+rVV10", "program": "dft", "known_error": "On metals with no moment on V to Ni or in an f shell in our tests, it told rightly whether a magnet has a net moment or is an antiferromagnet in 4 of 7, gave moments to 7 of 18 that have no magnetic order, and made weak magnets' moments several times too large. Its competing phases and elements may have used any of our builds. Put on one zero, their energies agreed within 0.13 meV per atom in nine of ten, but about one magnetic run in fifty ended in another state."}, "notes": ["The moments are spins alone, and a site's is that within a sphere whose radius is about 0.4 of its atom's shortest bond.", "The values with spin–orbit coupling rest on a further run, with no atom moved and the spins started along c. All the others leave it out."], "caution": "Some of these results are doubtful; see the notes after them.", "values": {"magnetic_order": "ferromagnetic", "kind_of_order_is_decided_in_this_method": false, "net_moment_μB_per_formula_unit": 0.22, "magnetisation_T": 0.011, "site_moments_μB": {"N": 0.21}, "spin_polarisation_at_fermi_level_percent": -18, "with_spin_orbit": {"net_spin_moment_μB_per_formula_unit": 0.0}, "without_it_on_the_same_k_points": {"net_spin_moment_μB_per_formula_unit": 0.14}, "list_of_orders": [{"order": "spins opposed in none of the N–N pairs at 5.08 Å and all at 9.24 Å", "energy_meV_per_magnetic_atom": -7.2}, {"order": "parallel spins", "energy_meV_per_magnetic_atom": -4.8}, {"order": "spins opposed in half of the N–N pairs at 5.08 Å and half at 9.24 Å", "energy_meV_per_magnetic_atom": -2.0}, {"order": "no moments", "energy_meV_per_magnetic_atom": 0}]}, "structure": {"cell": {"a": 7.183, "b": 17.055, "c": 7.18}, "sites": [["Sr", "4c", 0, 0.0864, 0.25], ["Sr", "4c", 0, 0.4106, 0.25], ["Sr", "8d", 0.25, 0.25, 0], ["Bi", "4c", 0, 0.6096, 0.25], ["Sb", "4c", 0, 0.8879, 0.25], ["N", "4c", 0, 0.2505, 0.25]], "relaxed_in": "r²SCAN+rVV10", "starting_structure": "a calculated one from the Alexandria database"}, "ground_state": {"method": "r²SCAN+rVV10", "program": "dft", "energy_above_hull_meV_per_atom": 61}, "notes_on_the_results": {"notes": ["By their coarse meshes of k-points, the list's energies can be several meV off.", "The polarisation is averaged over about 0.1 eV, and is negative since it favours the minority spin.", "The magnetic order is undecided, since the lowest states are too close to rank with confidence. The values are for one of them. DFT often gives a metal weak moments that the real one lacks, so this one's may not be real.", "This is the lowest state found from nine collinear starts. The list's distances and energies, per N, are from rougher runs with fewer k-points, on the structure relaxed from parallel spins. With the full k-points, and relaxed only where that promised a gain, the best other state lies 1.3 meV per N higher.", "Its states at the Fermi level have no value with spin–orbit coupling, since the ground state and the further runs with it and without it don't all have the same net moment, which may or may not be the coupling's doing.", "The moments vanish in a run with spin–orbit coupling, so the magnetic order that is given may exist only without it."]}}